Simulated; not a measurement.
{"film": "amorphous Al₃O₃N", "guest": "Rb", "method": "Plane-wave PAW DFT in our DFT code, at Γ, in fixed periodic cells with one added atom of the guest. Many starts were proposed by a learned potential, and r²SCAN found every structure here, with a cutoff of 330 eV, coarse grids and a held total spin. Energies are single points at those structures, with a free spin and the program's search for lower electronic states, in r²SCAN, r²SCAN+rVV10 and PBEsol at 570 eV, and in HSE06 and DD-PBE0 at 510 eV. (The cutoffs are smooth, and the program's warnings quote their upper ends, 10% higher.) Another method may prefer another site, spin or path than r²SCAN's. DD-PBE0 is PBE0 with 1/ε∞ of exact exchange, here 0.31. A full shell with a wide gap was tested for a magnetic state only in r²SCAN. There is no spin–orbit coupling, and no thermal or zero-point term. A cell's highest filled and lowest empty Kohn–Sham levels are given where they lie at the guest, shifted for its images, which can put them outside the gap.", "cells": "The film is modelled by 6 periodic cells, with no surface, which were chosen from 12 for a low energy and a wide gap. First the learned potential PET-MAD-S 1.6 quenched them from the melt at a median rate of about 60 K/ps, with springs to keep hot anions from pairing. r²SCAN, in an earlier build of our DFT code, then aged each by keeping whichever of over 100 local disturbances lowered it, and r²SCAN+rVV10 relaxed it to zero stress. This record uses 2 of them.", "check_against_measurements": "We found no measured energy of solution or charge level to check these against. Ten ions' bonds in silica, two silicate glasses and As₂Se₃ were a mean of 3.7% from those in X-ray absorption, and mostly too long, which missed our mark of 3%. The measured ions have compensating charges nearby, which these lack, and six are in a glass of another composition.", "known_errors": "Cells scatter by a median 0.14 eV, and in 10 trials another seed's first search moved the stablest energy by a mean of 0.15 eV (each about 6% of a typical one), and at worst by 0.65 eV. In cells four times as large, 9 energies at charge +1 moved by a mean of 0.02 eV (about 1%), 16 at +2 by 0.10 eV (2%), and 10 at higher charges by 0.25 eV (5%), and at worst by 0.53 eV. About a tenth of charged sites have a potential that is centred away from the guest, and can be further off. VASP's r²SCAN, at the same structures, differed from 21 energies of solution by a mean of 0.04 eV (1.5%). A search twice as hard found a site over 0.1 eV lower for 16 of 81 charges, and ended that much higher for 3. Real films have rarer and deeper sites, and other defects, than a few small cells do, and their density may differ.", "film_alone": {"atoms_in_a_cell": {"Al": 48, "N": 16, "O": 48}, "density_g_per_cm3": 3.19, "r²SCAN_permittivity_at_Γ_as_a_median_of_three_cells": {"static": 8.93, "optical": 3.19}, "gap_at_Γ_eV": {"r²SCAN": 3.8, "r²SCAN+rVV10": 3.74, "PBEsol": 3.14, "HSE06": 4.7, "DD-PBE0": 5.99}}, "definitions": "An energy of solution is that of moving one atom from its own crystal (bcc Rb, relaxed in each semilocal method on a dense mesh), or from the vacuum, to the lowest site found in a cell. Any electrons go to or from the middle of that method's gap. A real contact sets another Fermi level, and each eV higher adds the charge × 1 eV, so a negative energy needn't mean that the metal dissolves. A charge is the whole cell's, and needn't be the guest's oxidation state. Its images are corrected by Kumagai and Oba's scheme. Charges from 0 to +1 were tried. A learned potential relaxed over 100 starts in a cell, in its voids and its bonds, and at each charge r²SCAN relaxed the lowest few and some others. In cell 2 r²SCAN also started from low sites found there for K. In cell 1 r²SCAN also started from low sites found there for K. The guest replaces no atom, so a slow reaction with the film could end lower. A charge has values only if r²SCAN leaves no loose electron, hole or spin in the film in at least half of the cells, though the film's own bonds may take up or give a pair of electrons. A level under 0 or over the gap lies in a band. Two of the film's atoms count as bonded up to 0.33 Å over their covalent radii's sum, unless both are Si, Ge, B or P and they share two or more N, O or C neighbours. A bond is listed as broken or made only if their distance also changes by over 0.5 Å, and a metal's contacts with metals, Si or Ge aren't listed.", "stablest_charge_at_mid-gap": {"r²SCAN": "+1", "r²SCAN+rVV10": "+1", "PBEsol": "+1", "HSE06": "+1", "DD-PBE0": "+1"}, "its_mean_energy_of_solution_eV": {"from_its_crystal": {"r²SCAN": -0.17, "r²SCAN+rVV10": -0.51, "PBEsol": -0.36}, "from_the_free_atom": {"r²SCAN": -0.91, "r²SCAN+rVV10": -1.33, "PBEsol": -1.19, "HSE06": -0.88, "DD-PBE0": -1.06}}, "references'_moments_μB": {"the_free_atom": 1.0}, "methods_agree_on": {"the_sign_from_its_crystal": true, "the_sign_from_the_free_atom": true}, "by_charge": {"+1": {"mean_from_its_crystal_eV": {"r²SCAN": -0.17, "r²SCAN+rVV10": -0.51, "PBEsol": -0.36}, "mean_from_the_free_atom_eV": {"r²SCAN": -0.91, "r²SCAN+rVV10": -1.33, "PBEsol": -1.19, "HSE06": -0.88, "DD-PBE0": -1.06}, "r²SCAN_lowest_sites": {"cell 1": {"from_its_crystal_eV": -0.29, "charge_correction_in_that_eV": 0.05, "film's_bonds_changed": {"broken": {"Al–O": 11, "Al–N": 7}, "made": {"Al–O": 12, "Al–N": 5}}, "neighbours_Å": "N 2.84, O 2.85, Al 2.85, N 2.92, N 2.97, O 2.99, O 2.99, O 3.03, O 3.07, Al 3.12, O 3.36", "guest's_Bader_charge_e": 0.81, "cell's_moment_μB": 0, "highest_filled_level": {"over_the_film's_valence_edge_eV": -0.08, "share_on_the_guest": 0.02}, "atoms_within_3.6_Å_of_the_guest_xyz": "N -2.60 0.54 -1.00; O 1.24 -2.06 1.55; Al 1.20 -0.31 2.57; N 2.50 1.19 -0.93; N -1.57 -2.47 -0.49; O -0.10 2.07 -2.16; O -0.55 -0.66 2.87; O 0.99 -0.48 -2.83; O 1.09 1.49 2.46; Al 1.55 1.18 -2.43; Al -2.46 -1.36 -1.58; Al -2.76 1.68 0.53; O 2.88 -1.61 -0.63; O 2.91 -0.23 1.70; Al 3.40 0.05 0.06; Al -1.93 1.72 -2.26; O -3.08 0.37 1.75; N -1.57 3.12 0.85"}, "cell 2": {"from_its_crystal_eV": -0.05, "charge_correction_in_that_eV": 0.29, "film's_bonds_changed": {"broken": {"Al–N": 1, "Al–O": 1}, "made": {"Al–O": 4, "Al–N": 1}}, "neighbours_Å": "O 2.64, O 2.71, O 2.75, O 2.76, N 2.78, O 2.89, O 2.95, Al 2.95, Al 2.99, O 3.02, O 3.02, O 3.22", "guest's_Bader_charge_e": 0.79, "cell's_moment_μB": 0, "atoms_within_3.6_Å_of_the_guest_xyz": "O -0.12 0.38 -2.61; O -1.62 -1.69 1.36; O 1.11 -1.89 1.66; O 2.71 -0.52 -0.02; N 0.42 2.63 0.80; O -1.86 1.98 -0.99; O -2.67 -0.45 -1.17; Al 0.01 -2.87 0.69; Al -1.78 0.71 -2.26; Al 0.02 1.78 2.40; O -1.61 1.10 2.31; O 1.39 0.58 2.62; O 1.54 -1.77 -2.20; Al -2.47 -2.07 -0.21; Al 2.59 -0.55 1.86; Al -0.41 3.09 -0.91; N -0.99 -3.00 -0.88; Al 1.43 -0.22 -3.09; Al -2.21 -0.56 2.63; Al 2.05 2.89 0.04; O 1.33 2.93 -1.59; Al 2.71 -2.26 -0.69"}}}}, "charges_with_no_value": {"0": "In r²SCAN an electron lies in the film, away from the guest, in most or all of the cells."}, "run_times": ["the guest's starting places, by geometry alone, 2 runs: 6 s each on 4 vCPUs (AMD EPYC 9755).", "relaxations with a learned potential, and not DFT, 8 runs (113 atoms): 8 to 26 s each on one shared H100.", "relaxations at each charge, in r²SCAN at the searches' cutoff, in our DFT code, 2 runs (113 atoms): 29 to 41 s each on one H100.", "relaxations at each charge, in r²SCAN at the searches' cutoff, in our DFT code, 5 runs (113 atoms): 2 to 49 s each on 4 vCPUs (AMD EPYC 9755).", "relaxations of the film with the guest taken out, in r²SCAN at the searches' cutoff, in our DFT code, 4 runs (112 atoms): 32 to 171 s each on 4 vCPUs (AMD EPYC 9755).", "single points in r²SCAN, with the search for lower states, in our DFT code, 4 runs (112 atoms): 45 to 98 s each on 8 vCPUs (AMD EPYC 9755).", "single points in r²SCAN, then r²SCAN+rVV10, then PBEsol, with the search for lower states, in our DFT code, 4 runs (112 to 113 atoms): 37 to 105 s each on 8 vCPUs (AMD EPYC, AMD EPYC 9755).", "single points in HSE06, then DD-PBE0, with the search for lower states, in our DFT code, 2 runs (112 atoms): 12 to 13 s each on one H200.", "single points in HSE06, then DD-PBE0, with the search for lower states, in our DFT code, 2 runs (113 atoms): 14 to 17 s each on one H100.", "the free atom in r²SCAN, in our DFT code (1 atoms): 24 s on 8 vCPUs (AMD EPYC).", "the free atom in r²SCAN+rVV10, in our DFT code (1 atoms): 31 s on 8 vCPUs (AMD EPYC).", "the free atom in PBEsol, in our DFT code (1 atoms): 10 s on 8 vCPUs (AMD EPYC).", "the free atom in HSE06, in our DFT code (1 atoms): 27 s on 8 vCPUs (AMD EPYC).", "the free atom in DD-PBE0, in our DFT code (1 atoms): 51 s on 8 vCPUs (AMD EPYC 9755).", "the guest's own crystal, relaxed in r²SCAN, in our DFT code (1 atoms): 12 s on 8 vCPUs (AMD EPYC).", "the guest's own crystal, relaxed in r²SCAN+rVV10, in our DFT code (1 atoms): 15 s on 8 vCPUs (AMD EPYC).", "the guest's own crystal, relaxed in PBEsol, in our DFT code (1 atoms): 9 s on 8 vCPUs (AMD EPYC)."]}